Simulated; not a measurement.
{"reaction": "[Hf(OH)₄(H₂O)₂] + NH₃ ⇌ [Hf(NH₃)(OH)₄(H₂O)] + H₂O", "what": "Exchange of hydroxide, oxide or water for NH₃, to give Hf(IV) with 1 × ammonia, at a net charge of 0", "ligand": {"name": "ammonia", "as_a_neutral_molecule": "NH₃", "SMILES_without_its_movable_protons,_and_with_its_donors_numbered": "[NH3:1]"}, "about": "An equilibrium in water at 25 °C and infinite dilution, of the sort that decides what wet etches, cleans and polishes dissolve and keep in solution. A complex here has one central atom, and is given in its lowest form found, with whatever number of bound waters that has. Ions and ligands are crossed to fill series, so many of these species would really precipitate, polymerise or react further, or form too slowly to be seen, and none of that is considered.", "series": ["Exchange of hydroxide, oxide or water for NH₃, to give M(IV) with 1 × ammonia, at a net charge of 0", "Exchange of hydroxide, oxide or water for L, with a charge of 0, to give Hf(IV) with 1 × L, at a net charge of 0", "Exchange of hydroxide, oxide or water for NH₃, to give Hf(IV) with n × ammonia, at a net charge of 0", "Exchange of hydroxide, oxide or water for NH₃, to give Hf(IV) with 1 × ammonia, at a net charge of q"], "method": {"solvent": "There are two models of the water, both inside a continuum. The fuller one gives each solute 12 explicit outer waters, beyond any that are bound to its centre. The other has no outer waters. The continuum has no hydrogen bonds, and hydrates small or highly charged ions too weakly, so without outer waters a reaction that neutralises charge is often too favourable by many powers of ten.", "structures": "The learned potential OrbMol-v2, with a cheap continuum and corrections from DFT, searched the number of bound waters, the donors, the protons' places, the shape and the conformation. The lowest forms were then relaxed in B3LYP-D4 by PySCF, in C-PCM water with SMD's radii, with def2-SVP on H to F, def2-TZVP on heavier atoms (less the main groups' f functions), and diffuse functions on N, chalcogens and halogens. They were ranked by their free energy in ωB97M-V, the main method, less 8 kJ/mol for each bound water, which is our estimate of its gain from outer waters. The lowest was given outer waters, as were any close second and any likely form with one or two more bound waters, which may last only among outer ones. The lowest of those was then taken, by that method and the potential's vibrations, or by DFT's own where those were in doubt. It's used in every method. The model with no outer waters uses the form from which that cluster was begun, which needn't be its own lowest. Except under its clusters, a species is described below as it is with no outer waters.", "outer_waters": "The learned potential searched about 250 arrangements of the outer waters on that form, and B3LYP-D4 relaxed the whole of the likeliest cluster in which the solute keeps its protons and ligands. Its vibrations are from one-sided differences of DFT's forces, less the potential's estimate of their anharmonic error. A solute X has the chemical potential of X(H₂O)₁₂, less that of (H₂O)₁₂ at a twelfth of the liquid's concentration. One minimum so stands for the liquid's many arrangements. Bound waters may come off as it relaxes, which leaves more than 12 outer ones, and those further ones are subtracted at water's own chemical potential. The solute's conformation isn't searched again among the waters, so it may keep an inner hydrogen bond that they would really open. A free ligand, or an ion with only water's ligands, usually has the mean of two or three independent searches. Any CCSD(T) value with outer waters is ωB97M-V's, plus what CCSD(T) changes in the reaction without them, in which each proton is for this counted as H₃O⁺ less H₂O. There is none if a species has another form among the waters.", "free_energies": "All methods share the terms for nuclear motion: a rigid rotor with B3LYP-D4's unscaled harmonic vibrations, from differences of its forces, with Grimme's free-rotor entropy for modes under about 100 cm⁻¹. Small imaginary wavenumbers, which waters' nearly free turns often give, count as real. The terms include the spin's multiplicity and the symmetry number, which for a complex and its clusters is that of its donors on the nearest ideal polyhedron, halved if it's chiral and its ligand isn't. A linear complex has the whole molecule's, if that is larger. Other forms, conformers and orbital degeneracy aren't counted. Solutes are at 1 mol/L, and water is the pure liquid.", "stand_ins": "So it searched again, with a closed-shell element standing in for the centre, for the outer waters of [Hf(OH)₄(H₂O)₂], and for the outer waters of [Hf(NH₃)(OH)₄(H₂O)]. DFT relaxed both results with the real element, and the second was taken if it was clearly lower or a new form.", "energies": "Final energies are single points by PySCF, in the def2-TZVPD basis with density fitting, in SMD's continuum of water at 25 °C, with SMD18's radii for Br and I and at least 2 Å for each metal. Elements past Kr have def2's scalar-relativistic core potentials, and there is no other relativity, no spin–orbit coupling and no counterpoise correction. The second continuum is C-PCM, with 1.2 times the van der Waals radii (1.32 Å for H, and at least 2.4 Å for metals) and no surface tensions. The values in a vacuum are on the same structures. There most ions with two or more negative charges don't bind their last electrons, which only the basis holds in. CCSD(T) is a composite estimate of its basis limit in a vacuum, with ωB97M-V's solvation energy added: Hartree–Fock in quadruple zeta, MP2's correlation extrapolated from triple and quadruple zeta (both by PySCF), and Psi4's DLPNO-CCSD(T) less its local MP2 in triple zeta, with its normal cut-offs, but for a tight one on pairs and looser ones on triples. The bases are jun-cc-pV(n+d)Z for H, B to F and Al to Cl, cc-pwCVnZ for the d block, and aug-cc-pwCVnZ less its highest diffuse shell for the heavier p block, with core potentials from Cu on. The d block's outer cores and the heavier p block's d shells are correlated, and other cores are frozen. On 14 small reactions of ours, the local approximation was 0.014 eV (0.6% of their mean size) from canonical CCSD(T) on average, and at most 0.04 eV (3%), and bound every complex a little too weakly.", "water": "With outer waters, a water molecule's chemical potential is the step from (H₂O)₁₂ to (H₂O)₁₃, by the means of about 16 searches of each. Without them, it's that of one molecule in the continuum, at 55.34 mol/L.", "properties": "Charges, spins and Wiberg's bond orders are of ωB97M-V's orbitals in SMD, in intrinsic atomic orbitals that are built on the free atoms' Hartree–Fock orbitals. The frontier levels are that calculation's too, where the lowest empty one is often a diffuse state, and the dipole is about the centre of mass.", "tests": "Of 464 species that were searched again with twice the starts, 13 came out over 14 kJ/mol lower with outer waters, which is 2.5 powers of ten in a constant, and 13 as much higher. The largest fall was 25 kJ/mol. Of 925 searches of outer waters on ions that had several, 1 ended over 25 kJ/mol above their middle one, or the lower of two. Such a stray is left out, but wouldn't be noticed in a complex with a ligand, which nearly always has only one. In 189 reactions with no outer waters, ωB97M-V/def2-QZVPPD was 2.9 kJ/mol from the main method on average (4.2% of their free energies' mean size). In 189 reactions with no outer waters, ωB97M-V by Psi4 was 0.9 kJ/mol from the main method on average (1.3% of their free energies' mean size).", "runs": "The runs below include those on rival forms, whose warnings needn't apply to the forms that are used."}, "results": [{"model": "with 12 outer waters", "equation": "[Hf(OH)₄(H₂O)₂] + NH₃ ⇌ [Hf(NH₃)(OH)₄(H₂O)] + H₂O", "known_error": "We found too few measured constants of this sort to check it. As a rough guide, this is the check of our binding constants. Against 553 binding constants that were measured, or follow from measured constants, ωB97M-V's values with 12 outer waters were 2.5 powers of ten off on average (50% of their mean size), with a mean error of +1.8.", "scatter": "Independent searches of one solute's outer waters scatter by about 6 kJ/mol, which here is a standard deviation of about 1.3 in the value.", "log₁₀ K of exchange": {"ωB97M-V": 2.1, "PBE0-D3(BJ)": 2.1, "r²SCAN-D4": 1.2, "CCSD(T)": 2.1}, "agreement": "The 4 methods agree in sign, and span 0.9, or 43% of ωB97M-V's value. They share the structures and the model of the water, whose errors aren't in that spread."}, {"model": "with no outer waters", "equation": "[Hf(OH)₄(H₂O)₂] + NH₃ ⇌ [Hf(NH₃)(OH)₄(H₂O)] + H₂O", "known_error": "We found too few measured constants of this sort to check it. As a rough guide, this is the check of our binding constants. Against 553 binding constants that were measured, or follow from measured constants, ωB97M-V's values with no outer waters were 9.3 powers of ten off on average (185% of their mean size), with a mean error of +9.3.", "log₁₀ K of exchange": {"ωB97M-V": 2.9, "PBE0-D3(BJ)": 3.4, "r²SCAN-D4": 2.7, "LC-ωPBE-D3(BJ)": 3.7, "CCSD(T)": 2.9}, "agreement": "The 5 methods agree in sign, and span 1.0, or 34% of ωB97M-V's value. They share the structures and the model of the water, whose errors aren't in that spread.", "in_another_continuum": {"ωB97M-V in C-PCM": 3.0}}], "free_energy's_parts_kJ_per_mol": {"ωB97M-V energy in a vacuum": -29.0, "ωB97M-V SMD solvation": 4.9, "B3LYP-D4 nuclear motion, with spin and symmetry": 7.6, "total with no outer waters": -16.6, "ωB97M-V change to the model with outer waters": 4.4, "total with 12 outer waters": -12.1}, "species": [{"species": "[Hf(OH)₄(H₂O)₂]", "spin": "singlet", "coordination_number": 6, "shape": "distorted octahedral", "opposite_each_other": ["H₂O and OH", "H₂O and OH", "OH and OH"], "bonds_to_the_centre": [{"donor": "OH", "B3LYP-D4_lengths_Å": [2.021, 2.024, 2.038, 2.04], "ωB97M-V_bond_orders": [0.82, 0.81, 0.76, 0.76]}, {"donor": "H₂O", "B3LYP-D4_lengths_Å": [2.356, 2.368], "ωB97M-V_bond_orders": [0.29, 0.28]}], "ωB97M-V_charges_e": {"Hf": 1.69, "H₂O, on average": 0.17, "OH, on average": -0.51}, "most_positive_proton": {"on": "O", "ωB97M-V_charge_e": 0.435, "B3LYP-D4_bond_length_Å": 0.971}, "ωB97M-V_levels_eV": {"highest filled": -10.552, "lowest empty": 0.599}, "ωB97M-V_dipole_D": 15.72, "ωB97M-V_SMD_solvation_energy_kJ_per_mol": -217.2, "CCSD_T1_diagnostic": 0.015, "B3LYP-D4_zero_point_energy_kJ_per_mol": 253.5, "symmetry_number": 2, "searched": {"relaxations by the learned potential": 264, "constitutions ranked by DFT": 9, "forms that DFT began to relax": 6}, "other_forms": [{"form": "[Hf(OH)₄(H₂O)]", "spin": "singlet", "shape": "trigonal bipyramidal", "donors": {"OH": 4, "H₂O": 1}, "free_energy_above_it_with_no_outer_waters_kJ_per_mol": {"ωB97M-V": 10.7, "PBE0-D3(BJ)": 4.7, "r²SCAN-D4": 11.2, "LC-ωPBE-D3(BJ)": 7.1}}], "its_clusters_with_outer_waters": [{"hydrogen_bonds_given_to_the_outer_waters": 7, "hydrogen_bonds_taken_from_them": 5, "ωB97M-V_charge_on_them_e": 0.03, "B3LYP-D4_bonds_to_the_centre_Å": {"OH": [1.998, 2.036, 2.067, 2.097], "H₂O": [2.283, 2.369]}, "ωB97M-V_chemical_potential_less_that_with_no_outer_waters_kJ_per_mol": -18.2}, {"hydrogen_bonds_given_to_the_outer_waters": 8, "hydrogen_bonds_taken_from_them": 5, "ωB97M-V_charge_on_them_e": 0.0, "B3LYP-D4_bonds_to_the_centre_Å": {"OH": [2.013, 2.021, 2.071, 2.114], "H₂O": [2.293, 2.334]}, "ωB97M-V_chemical_potential_less_that_with_no_outer_waters_kJ_per_mol": -17.4}, {"hydrogen_bonds_given_to_the_outer_waters": 6, "hydrogen_bonds_taken_from_them": 4, "ωB97M-V_charge_on_them_e": 0.13, "B3LYP-D4_bonds_to_the_centre_Å": {"OH": [2.0, 2.057, 2.061, 2.087], "H₂O": [2.28, 2.326]}, "ωB97M-V_chemical_potential_less_that_with_no_outer_waters_kJ_per_mol": -18.5}]}, {"species": "NH₃", "spin": "singlet", "most_positive_proton": {"on": "N", "ωB97M-V_charge_e": 0.304, "B3LYP-D4_bond_length_Å": 1.023}, "ωB97M-V_most_negative_donor's_charge_e": -0.91, "ωB97M-V_levels_eV": {"highest filled": -10.225, "lowest empty": 1.528}, "ωB97M-V_dipole_D": 2.06, "ωB97M-V_SMD_solvation_energy_kJ_per_mol": -13.8, "CCSD_T1_diagnostic": 0.0081, "B3LYP-D4_zero_point_energy_kJ_per_mol": 88.7, "symmetry_number": 3, "searched": {"relaxations by the learned potential": 88, "constitutions ranked by DFT": 1, "forms that DFT began to relax": 1}, "its_clusters_with_outer_waters": [{"hydrogen_bonds_given_to_the_outer_waters": 0, "hydrogen_bonds_taken_from_them": 1, "ωB97M-V_charge_on_them_e": -0.11, "ωB97M-V_chemical_potential_less_that_with_no_outer_waters_kJ_per_mol": 13.4}, {"hydrogen_bonds_given_to_the_outer_waters": 0, "hydrogen_bonds_taken_from_them": 1, "ωB97M-V_charge_on_them_e": -0.12, "ωB97M-V_chemical_potential_less_that_with_no_outer_waters_kJ_per_mol": 7.4}, {"hydrogen_bonds_given_to_the_outer_waters": 1, "hydrogen_bonds_taken_from_them": 1, "ωB97M-V_charge_on_them_e": -0.1, "ωB97M-V_chemical_potential_less_that_with_no_outer_waters_kJ_per_mol": 12.0}]}, {"species": "[Hf(NH₃)(OH)₄(H₂O)]", "spin": "singlet", "coordination_number": 6, "shape": "distorted octahedral", "opposite_each_other": ["H₂O and OH", "NH₃ and OH", "OH and OH"], "bonds_to_the_centre": [{"donor": "NH₃", "B3LYP-D4_lengths_Å": [2.413], "ωB97M-V_bond_orders": [0.32]}, {"donor": "OH", "B3LYP-D4_lengths_Å": [2.02, 2.037, 2.044, 2.046], "ωB97M-V_bond_orders": [0.83, 0.79, 0.75, 0.75]}, {"donor": "H₂O", "B3LYP-D4_lengths_Å": [2.357], "ωB97M-V_bond_orders": [0.28]}], "ωB97M-V_charges_e": {"Hf": 1.67, "NH₃": 0.2, "OH, on average": -0.51, "H₂O": 0.17}, "most_positive_proton": {"on": "O", "ωB97M-V_charge_e": 0.435, "B3LYP-D4_bond_length_Å": 0.971}, "ωB97M-V_levels_eV": {"highest filled": -10.479, "lowest empty": 0.636}, "ωB97M-V_dipole_D": 15.33, "ωB97M-V_SMD_solvation_energy_kJ_per_mol": -195.3, "CCSD_T1_diagnostic": 0.0149, "B3LYP-D4_zero_point_energy_kJ_per_mol": 286.5, "symmetry_number": 1, "searched": {"relaxations by the learned potential": 264, "constitutions ranked by DFT": 8, "forms that DFT began to relax": 6}, "other_forms": [{"form": "[Hf(NH₃)(OH)₄]", "spin": "singlet", "shape": "trigonal bipyramidal", "donors": {"NH₃": 1, "OH": 4}, "free_energy_above_it_with_no_outer_waters_kJ_per_mol": {"ωB97M-V": 12.1, "PBE0-D3(BJ)": 5.9, "r²SCAN-D4": 11.9, "LC-ωPBE-D3(BJ)": 8.0}}], "B3LYP-D4_harmonic_wavenumbers_cm⁻¹": "52 74 94 99 120 129 146 161 166 173 191 198 213 228 229 243 275 300 384 398 419 445 486 495 507 527 549 559 587 1191 1557 1583 1586 3448 3556 3560 3756 3833 3836 3843 3855 3856", "B3LYP-D4_atoms_Å": "Hf 0.000 0.000 0.000; N -0.496 -2.271 -0.647; H 0.346 -2.848 -0.727; H -0.973 -2.325 -1.550; H -1.104 -2.743 0.028; O 0.234 1.854 0.812; O -1.815 0.336 -0.882; O 1.107 0.277 -1.666; O 1.388 -0.952 1.159; O -1.382 -0.561 1.825; H -0.088 2.125 1.681; H -2.538 -0.279 -1.056; H 2.058 0.105 -1.697; H 1.431 -1.873 1.443; H -2.328 -0.715 1.672; H -1.091 -1.244 2.450", "its_clusters_with_outer_waters": [{"hydrogen_bonds_given_to_the_outer_waters": 7, "hydrogen_bonds_taken_from_them": 6, "ωB97M-V_charge_on_them_e": -0.13, "B3LYP-D4_bonds_to_the_centre_Å": {"NH₃": [2.4], "OH": [2.037, 2.045, 2.055, 2.095], "H₂O": [2.266]}, "ωB97M-V_chemical_potential_less_that_with_no_outer_waters_kJ_per_mol": -11.7}], "the_first_cluster's_B3LYP-D4_atoms_Å": "Hf 0.000 0.000 0.000; N -0.088 -1.998 -1.325; H 0.716 -2.091 -1.956; H -0.928 -2.066 -1.905; H -0.084 -2.826 -0.725; O -0.200 1.534 1.325; O -1.770 0.460 -1.023; O 1.177 0.888 -1.432; O 1.590 -0.914 0.905; O -1.280 -1.357 1.287; H -0.492 2.426 1.030; H -1.856 0.276 -1.985; H 2.128 0.688 -1.414; H 1.605 -1.608 1.595; H -2.223 -1.455 1.023; H -1.193 -1.378 2.279; O 0.037 1.223 3.946; H -0.064 1.403 2.963; H -0.574 1.834 4.384; O -2.037 -0.262 -3.739; H -2.360 -1.153 -3.483; H -1.065 -0.346 -3.887; O 0.718 -0.094 -3.976; H 0.835 0.337 -3.095; H 1.269 -0.898 -3.890; O 0.669 3.507 -1.899; H 0.231 3.554 -2.762; H 0.868 2.543 -1.764; O -0.718 -1.343 3.888; H -1.352 -1.575 4.582; H -0.475 -0.384 4.027; O 3.543 -0.942 -0.924; H 2.888 -0.995 -0.171; H 4.405 -1.175 -0.549; O -3.559 -1.336 -0.213; H -3.002 -0.566 -0.529; H -4.422 -0.967 0.030; O -1.035 4.007 0.247; H -0.455 3.896 -0.543; H -1.896 3.613 -0.027; O 2.491 -2.139 -3.141; H 2.696 -3.085 -3.169; H 2.943 -1.785 -2.335; O -3.245 -2.582 -2.690; H -3.417 -2.242 -1.781; H -2.779 -3.422 -2.563; O -3.299 2.601 -0.553; H -3.877 2.374 0.191; H -2.752 1.779 -0.716; O 1.519 -2.750 3.052; H 0.711 -2.343 3.440; H 1.249 -3.644 2.794"}], "run_times": ["a search by a learned potential (OrbMol-v2, with a cheap continuum), with single points by B3LYP-D4 in C-PCM water in PySCF, 4 runs (3 to 19 atoms): 18 to 206 s each on 8 vCPUs (AMD EPYC, Intel Xeon).", "relaxation of the likeliest forms by B3LYP-D4 in C-PCM water, in PySCF, 2 runs (18 to 19 atoms): 314 to 498 s each on 8 vCPUs (AMD EPYC).", "a search by a learned potential (OrbMol-v2, with a cheap continuum), with single points and forces by B3LYP-D4 in C-PCM water in PySCF, 2 runs (21 to 22 atoms): 194 to 214 s each on 8 vCPUs (AMD EPYC).", "relaxation of the likeliest forms by B3LYP-D4 in C-PCM water, in PySCF, 2 runs (3 to 4 atoms): 17 to 23 s each on 4 vCPUs (AMD EPYC).", "vibrations by B3LYP-D4 in C-PCM water, in PySCF, 4 runs (3 to 13 atoms): 5 to 464 s each on 4 vCPUs (AMD EPYC).", "def2-TZVPD single points in PySCF, in four functionals in SMD water, and in ωB97M-V also in C-PCM and a vacuum, 10 runs (3 to 19 atoms): 11 to 369 s each on 4 vCPUs (AMD EPYC).", "vibrations by B3LYP-D4 in C-PCM water, in PySCF, 2 runs (15 to 16 atoms): 211 to 213 s each on 16 vCPUs (AMD EPYC).", "a search for forms with more bound waters by a learned potential (OrbMol-v2, with a cheap continuum), with single points by B3LYP-D4 in C-PCM water in PySCF, 2 runs (21 to 22 atoms): 96 to 152 s each on 8 vCPUs (AMD EPYC, Intel Xeon).", "a search of outer waters by a learned potential (OrbMol-v2, with a cheap continuum), 7 runs (40 to 52 atoms): 514 to 1,035 s each on 32 vCPUs (AMD EPYC, Intel Xeon).", "relaxation with outer waters by B3LYP-D4 in C-PCM water, in PySCF, 11 runs (40 to 52 atoms): 252 to 1,146 s each on 16 vCPUs (AMD EPYC, Intel Xeon).", "a search of outer waters by a learned potential (OrbMol-v2, with a cheap continuum), with a closed-shell stand-in for the centre, 4 runs (51 to 52 atoms): 645 to 1,725 s each on 32 vCPUs (AMD EPYC, Intel Xeon).", "vibrations with outer waters by B3LYP-D4 in C-PCM water, in PySCF, 11 runs (40 to 52 atoms): 763 to 2,496 s each on 32 vCPUs (AMD EPYC, Intel Xeon).", "def2-TZVPD single points in PySCF, in three functionals in SMD water, 4 runs (51 to 52 atoms): 816 to 1,152 s each on 16 vCPUs (AMD EPYC, Intel Xeon).", "def2-TZVPD single points in PySCF, in three functionals in SMD water, 3 runs (40 atoms): 663 to 699 s each on 8 vCPUs (AMD EPYC)."]}